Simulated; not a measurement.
{"formula": "CuAg9", "space_group": "Cmmm", "property": "plasma frequency and Fermi velocity", "method": {"name": "r²SCAN", "program": "The DFT code and BoltzTraP2 26.3.1", "known_error": "In our tests on 28 metals, its plasma frequencies missed the measured ones by 13% in the median and were mostly too high, most of all in the magnets Fe and FeSn, at 1.7 and 2.6 times the measured."}, "notes": ["BoltzTraP2 interpolated the bands from 10626 irreducible k-points. The sums over the Fermi surface are at 300 K, without spin–orbit coupling. The plasma frequency is Drude's, unscreened. All electrons are taken to have one mean free path λ, which isn't calculated. Correlations that make electrons heavier are left out."], "values": {"plasma_frequency_eV": 8.73, "rms_fermi_velocity_1e5_m_per_s": 13.7, "resistivity_times_mean_free_path_1e-16_ohm_m2": 9.09, "lowest_plasma_frequency_eV": 8.59, "highest_plasma_frequency_eV": 8.9, "resistivity_times_mean_free_path_along_best_axis_1e-16_ohm_m2": 8.92, "resistivity_times_mean_free_path_along_worst_axis_1e-16_ohm_m2": 9.26}, "structure": {"cell": {"a": 4.068, "b": 20.311, "c": 4.054}, "sites": [["Cu", "2a", 0, 0, 0], ["Ag", "2c", 0.5, 0, 0.5], ["Ag", "4i", 0, 0.1986, 0], ["Ag", "4i", 0, 0.4043, 0], ["Ag", "4j", 0, 0.0957, 0.5], ["Ag", "4j", 0, 0.3015, 0.5]], "relaxed_in": "r²SCAN", "starting_structure": "a calculated one from the Open Quantum Materials Database"}, "ground_state": {"method": "r²SCAN", "program": "dft", "energy_above_hull_meV_per_atom": 40, "magnetic_order": "none"}, "notes_on_the_results": {"notes": ["The plasma frequency is 8.90 eV along b, 8.68 along c and 8.59 along a, with a root mean square of 8.73. On their own k-mesh, these sums have 0.26 states per eV and atom at the Fermi level.", "The resistivity times λ is 8.92 × 10⁻¹⁶ Ω m² along b, 9.08 along c and 9.26 along a, with a harmonic mean of 9.09.", "The remaining notes are on the crystal's structure and ground state.", "Another structure of this formula, one from OQMD in space group P4/mmm, lies 10 meV per atom below the crystal."]}, "run_times": {"this_property": ["r²SCAN single point with band energies, 30 runs (10 atoms, 256 k-points): from 9 s (bands at 96 k-points) to 63 s (bands at 759 k-points) on 16 vCPUs, summing to 17 min.", "BoltzTraP2, band interpolation and Boltzmann transport, 4 runs (10 atoms, 7 bands): from 9 s (96 irreducible k-points) to 17 s (1,488 irreducible k-points) on 4 vCPUs (AMD EPYC), summing to 49 s.", "BoltzTraP2, band interpolation and Boltzmann transport, 2 runs (10 atoms, 7 bands): 54 s (4,005 irreducible k-points) and 6.5 min (10,626 irreducible k-points) on 32 vCPUs (AMD EPYC).", "Together these used 8.6 vCPU-hours."]}}